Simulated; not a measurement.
{"molecule": "Mo(CO)4(py)", "what": "The cross section and rate for the ionisation of tetracarbonyl(pyridine)molybdenum by electrons, with its polarisability, in the gas", "formula": "C9H5MoNO4", "ligands": {"CO": "carbonyl", "py": "pyridine"}, "about": "Each species is calculated as one molecule in vacuum, in its lowest form found. Molecules are chosen to fill series, and some have never been made.", "series": ["The ions of M(CO)4(py), in the gas", "The ions of Mo(CO)4L (L neutral), in the gas"], "method": {"structure": "The lowest form found of the neutral, a singlet, from starts that the learned potential OrbMol-v2 proposed. It was relaxed in ωB97X-D3(BJ), in PySCF.", "cross_section": "The binary-encounter-Bethe (BEB) model of Kim and Rudd (Phys. Rev. A 50, 3954), a formula with no fitted constant, on the binding and kinetic energies of Hartree–Fock orbitals from PySCF 2.15.1. Those are in def2-TZVP. The level with the largest share (82%) of the orbital that ωB97X-D3(BJ)'s ion lacks is moved to ωB97M-V's vertical ionisation energy, as is any that lies above that, and the others keep Hartree–Fock's energies, which are often too deep. The rates depend strongly on those levels, so they're rougher than the peak. It's the total over all the ions that a collision gives, but leaves out excitation followed by autoionisation. Orbitals of like energies are listed together. Atoms beyond Ne have that basis uncontracted, and SBKJC core potentials, after Huo and Kim (Chem. Phys. Lett. 319, 576). Ionisation from those cores is left out.", "on_G₀W₀'s_levels": "The same sum, on ωB97X-D3(BJ)'s orbitals in that basis, with their binding energies from PySCF's G₀W₀ (density-fitted, by analytic continuation), and with no level moved. Each estimates a band of the photoelectron spectrum, without spin–orbit coupling, though beyond about 20 eV a real band often breaks up into satellites. Levels that DFT puts deeper than 40 eV only keep DFT's energies, and are marked so. A level's make-up is Löwdin's, in the free atoms' orbitals.", "dipole_and_polarisability": "ωB97M-V without its VV10 term, in PySCF, with all electrons in x2c-TZVPPall and diffuse functions. The polarisability is the electronic part alone, from the dipole in small static fields."}, "checks_against_measurements": ["On 1 measured peak cross section of a transition metal's compound, BEB on Hartree–Fock's levels is off by 0.30 Å² (2.0%), but that is too few to judge. BEB on G₀W₀'s levels is off by 9.7%.", "The rates, and the cross sections away from the peak, aren't checked.", "On 23 measured first photoelectron bands of transition metals' compounds (mostly closed shells), G₀W₀ is off by a mean of 0.25 eV (2.6%) and at most 0.7 eV, which passes the limit of 5% that was set beforehand. Their deeper levels aren't checked.", "On 16 measured polarisabilities (of hydrides, halides, three metallocenes and OsO4), ωB97M-V is off by a mean of 0.31 Å³ (3.6%), which passes the limit of 6% that was set beforehand, as do its trends. It had no case like this one, so this counts as unchecked."], "vertical_ionisation_energy_eV": {"ωB97M-V": 7.08, "PBE0-D3(BJ)": 7.34, "r²SCAN-D4": 7.44, "B2GP-PLYP-D3(BJ)": 7.49}, "Hartree–Fock_orbitals_[binding_eV,kinetic_eV,electrons]": [[7.7, 45.3, 2, "moved to the ionisation energy"], [7.9, 45.5, 2], [8.1, 45.2, 2], [10.6, 28.7, 2], [11.9, 31.8, 2], [13.6, 48.4, 2], [15.1, 51.7, 2], [15.3, 39.5, 2], [15.5, 53.1, 2], [15.9, 51.6, 6], [16.3, 41.2, 4], [16.3, 49.5, 2], [17.0, 50.5, 8], [17.1, 41.3, 2], [17.5, 33.8, 2], [17.9, 47.2, 2], [18.8, 34.9, 2], [19.3, 42.3, 2], [20.5, 65.2, 4], [20.9, 35.0, 2], [21.3, 70.4, 2], [21.7, 61.4, 2], [24.6, 42.2, 4], [29.4, 43.9, 2], [30.8, 44.4, 2], [35.8, 49.4, 2], [39.3, 76.6, 4], [40.4, 77.3, 4], [49.2, 49.0, 6], [80.3, 32.5, 2], [308.1, 436.0, 18], [425.4, 601.9, 2], [560.9, 794.4, 8]], "BEB_cross_section_Å²": {"8 eV": 0.239, "10 eV": 1.43, "12 eV": 2.7, "15 eV": 4.72, "20 eV": 9.22, "30 eV": 17.5, "50 eV": 25.1, "70 eV": 27.3, "100 eV": 27.3, "200 eV": 22.6, "500 eV": 13.7, "1000 eV": 8.44}, "its_peak": {"eV": 84, "Å²": 27.6}, "BEB_rate_coefficient_for_Maxwellian_electrons_m³_per_s": {"kT = 2 eV": {"value": 1.5e-15, "with_the_methods'_highest_and_lowest_ionisation_energies": [1.4e-15, 1.5e-15]}, "kT = 3 eV": {"value": 8.2e-15, "with_the_methods'_highest_and_lowest_ionisation_energies": [7.6e-15, 8.2e-15]}, "kT = 5 eV": {"value": 4e-14, "with_the_methods'_highest_and_lowest_ionisation_energies": [3.9e-14, 4e-14]}, "kT = 10 eV": {"value": 1.9e-13, "with_the_methods'_highest_and_lowest_ionisation_energies": [1.8e-13, 1.9e-13]}}, "on_G₀W₀'s_levels": {"G₀W₀_levels_[binding_eV,kinetic_eV,electrons,make-up]": [[7.2, 48.2, 4, "64% Mo 4d, 21% O 2p"], [7.5, 48.0, 2, "65% Mo 4d, 22% O 2p"], [10.7, 31.0, 2, "98% C 2p"], [11.6, 35.6, 2, "65% C 2p, 28% N 2p"], [11.8, 49.0, 2, "42% N 2p, 30% C 2p"], [12.9, 53.1, 2, "37% C 2s, 28% O 2p"], [13.6, 52.8, 4, "34% O 2p, 25% C 2p"], [14.0, 39.9, 2, "60% C 2p, 28% H 1s"], [14.1, 53.2, 6, "61% O 2p, 30% C 2p"], [14.4, 50.1, 2, "59% O 2p, 34% C 2p"], [15.0, 45.7, 2, "45% O 2p, 41% C 2p"], [15.0, 51.2, 6, "56% O 2p, 31% C 2p"], [15.1, 35.9, 2, "53% C 2p, 22% N 2p"], [15.3, 47.3, 4, "34% C 2p, 29% O 2p"], [15.9, 34.7, 2, "67% C 2p, 22% H 1s"], [17.2, 36.1, 2, "41% C 2p, 37% H 1s"], [17.2, 42.7, 2, "74% C 2p"], [17.4, 67.1, 4, "48% O 2p, 22% C 2s"], [18.1, 70.8, 2, "57% O 2p, 21% O 2s"], [18.4, 55.4, 2, "32% O 2p, 21% C 2s"], [18.8, 34.1, 2, "44% C 2p"], [21.6, 43.0, 4, "42% C 2p, 29% C 2s"], [25.3, 44.8, 2, "59% C 2s"], [26.3, 45.6, 2, "55% C 2s, 26% C 2p"], [30.2, 50.0, 2, "37% N 2s, 34% C 2s"], [32.9, 77.8, 4, "58% O 2s"], [33.9, 78.5, 4, "58% O 2s"], [43.9, 49.3, 6, "96% Mo 4p", "DFT's"], [70.9, 32.9, 2, "93% Mo 4s", "DFT's"], [281.7, 435.4, 18, "99% C 1s", "DFT's"], [394.1, 601.3, 2, "100% N 1s", "DFT's"], [524.3, 793.7, 8, "100% O 1s", "DFT's"]], "BEB_cross_section_Å²": {"8 eV": 0.468, "10 eV": 1.77, "12 eV": 3.11, "15 eV": 5.7, "20 eV": 12.1, "30 eV": 21.7, "50 eV": 30.0, "70 eV": 32.2, "100 eV": 31.9, "200 eV": 26.0, "500 eV": 15.7, "1000 eV": 9.6}, "its_peak": {"eV": 80, "Å²": 32.4}, "BEB_rate_coefficient_for_Maxwellian_electrons_m³_per_s": {"kT = 2 eV": 1.9e-15, "kT = 3 eV": 1e-14, "kT = 5 eV": 5.1e-14, "kT = 10 eV": 2.3e-13}, "agreement": "Its first level, at 7.11 eV, is within 1% of ωB97M-V's vertical ionisation energy without its spin–orbit shift. Its peak is 17% above that on Hartree–Fock's levels, and its rate at kT = 3 eV is 25% above theirs."}, "in_ωB97M-V": {"dipole_moment_D": 9.42, "mean_polarisability_Å³": 26.3}, "atoms_in_ωB97X-D3(BJ)_Å": "Mo 0.000 0.000 0.000; C -0.883 0.606 -1.653; O -1.402 0.966 -2.619; C -1.173 -1.668 -0.092; O -1.923 -2.533 -0.148; C 0.951 1.808 0.057; O 1.378 2.871 0.082; C -1.421 0.829 0.990; O -2.272 1.319 1.604; C 0.756 -1.539 2.680; C 1.520 -2.103 3.695; C 2.907 -1.965 3.651; C 3.473 -1.258 2.592; C 2.632 -0.713 1.628; N 1.299 -0.854 1.661; H -0.333 -1.626 2.670; H 1.027 -2.644 4.506; H 3.536 -2.399 4.433; H 4.553 -1.115 2.514; H 3.034 -0.128 0.796", "run_times": ["ωB97X-D3(BJ) relaxations of a neutral species, with its vibrations, and its single points in four functionals and with spin–orbit coupling, and its ions at that structure, its Hartree–Fock orbitals and its dipole in small fields, in PySCF (20 atoms): 2,349 s on 16 vCPUs (AMD EPYC).", "ωB97X-D3(BJ) single points of a neutral and its cation, with the neutral's Hartree–Fock orbitals and G0W0 levels, in PySCF (20 atoms): 856 s on 16 vCPUs (AMD EPYC)."]}